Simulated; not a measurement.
{"formula": "AuSn", "space_group": "P6_3/mmc", "property": "lattice thermal conductivity", "of": {"temperature_K": 300}, "method": {"name": "the phonons' Boltzmann equation with three-phonon, four-phonon and isotope scattering but none by electrons, and wave-like tunnelling between branches, on forces from r²SCAN", "program": "The DFT code, phono3py 4.13 and FourPhonon 1.3, with our own scripts for the force constants", "known_error": "In our tests near 300 K, some in PBEsol, crystals that were too anharmonic for this method or had imaginary modes came out at 0.3 to 4 times the measured value."}, "notes": ["In r²SCAN the crystal has no gap, or one of under 0.1 eV. Heat that electrons carry, which is most of a good metal's, is left out, and so is their scattering of phonons. In our test, InAs, InSb and black phosphorus, whose calculated gaps are under 0.1 eV, came within 13% of their measured conductivities. Cu, TiC and θ-TaN came within 15% of the lattice's part in published calculations that have that scattering, but W was 4 times as high. Al was about 2 to 3.5 times as high as published even without it.", "The supercells' electrons are smeared by 0.2 eV, which weakens any anomaly that comes from the Fermi surface.", "Wavevectors q are in the reciprocal axes of the conventional cell.", "The values leave out spin–orbit coupling."], "caution": "Some of these results are doubtful; see the notes after them.", "values": {"conductivity_W_per_m_K": null}, "structure": {"cell": {"a": 4.355, "c": 5.602}, "sites": [["Au", "2a", 0, 0, 0], ["Sn", "2c", "1/3", "2/3", 0.25]], "relaxed_in": "r²SCAN", "starting_structure": "a measured one from the Crystallography Open Database"}, "ground_state": {"method": "r²SCAN", "program": "dft", "energy_above_hull_meV_per_atom": 0, "magnetic_order": "none"}, "notes_on_the_results": {"notes": ["The conductivity isn't settled, since at 300 K the calculated widths of its phonons are on average 10.0% of their frequencies, and we trust this perturbation theory only up to 8%. The fitted force constants give no imaginary phonon.", "The solution itself came to 1.21 W/(m K), as a mean over directions. That and the figures below may be far off, and count as no values. In our tests, crystals that were too anharmonic mostly came out at 0.4 to 0.9 times their measured conductivities, but CuI at 4 times. The force constants were fitted to the forces in 84 randomly displaced supercells, without the long-range forces of Born charges, which need a gap.", "By direction, the solution came to 1.27 W/(m K) in the plane of a and b, and 1.10 along c.", "The heat capacity is 1.77 MJ/(m³ K). In displacements as large as classical thermal motion's, the cubic forces are 27% of the harmonic ones. The strongest bonds set that figure, which says little of a loosely held atom. Over all the modes, most of which carry little heat, the phonons' widths are on average 10.0% of their frequencies. Four-phonon collisions make 19% of the scattering of those that carry the heat.", "Half of the heat is carried by phonons below 28 cm⁻¹, and nine tenths below 68, in a spectrum that reaches 169. Half is carried by free paths of over 20 nm, in modes that hold 0.69% of the heat capacity. Half is carried by phonons that are faster than 1.2 km/s, and half by those that live longer than 12 ps. These medians follow whichever modes still carry the heat, so more scattering can raise them.", "By frequency, in steps of 20 cm⁻¹ from zero, the shares of the heat are 37, 32, 17, 7, 3 and 2%, with 3% above 120. By branch, counted from the lowest at each wavevector, the first 6 carry 32, 16, 31, 5, 10 and 1%, and the other 6 together 6%.", "These are the 8 modes with the largest shares of the heat on this mesh of 3,757 wavevectors, each with its number of equivalent wavevectors, its frequency, speed and lifetime, and their joint share: branch 1 at q = (1/17, 0, 0), ×6, 6 cm⁻¹, 1.2 km/s, 610 ps, 10.5%; branch 3 at q = (1/17, 0, 0), ×6, 16 cm⁻¹, 3.0 km/s, 69 ps, 7.4%; branch 3 at q = (1/17, 0, 1/13), ×12, 23 cm⁻¹, 3.2 km/s, 13 ps, 2.8%; branch 2 at q = (1/17, 0, 1/13), ×12, 11 cm⁻¹, 1.5 km/s, 54 ps, 2.6%; branch 3 at q = (1/17, 1/17, 0), ×6, 27 cm⁻¹, 2.8 km/s, 38 ps, 2.5%; branch 3 at q = (0, 0, 1/13), ×2, 17 cm⁻¹, 3.8 km/s, 41 ps, 2.2%; branch 1 at q = (1/17, 1/17, 0), ×6, 11 cm⁻¹, 1.3 km/s, 140 ps, 2.1%; branch 3 at q = (1/17, 0, 2/13), ×12, 37 cm⁻¹, 3.4 km/s, 8.9 ps, 1.6%. The modes nearest Γ also stand for the longer waves that the mesh misses, so their shares, and those of the lowest frequencies, depend on the mesh. The four-phonon rates are sampled at random, so the lifetime and share of a mode that is scattered mostly that way can be far off.", "It would be 24% higher without four-phonon scattering, the same with one isotope of each element, and the same by relaxation times, which treat every collision as resisting the flow. Tunnelling between modes gives 8% of it, or 0.10 W/(m K), which is left out of the shares of the heat above. Tunnelling isn't calculated again for any figure in grains, with one isotope or without four-phonon scattering. Our own correction for the longest sound waves, which phono3py's mesh samples poorly, gives 12% of the conductivity. In grains of 100 nm, whose walls scatter every phonon, it is 0.87 W/(m K), or 72% as much.", "At 300 K its phonons are strongly damped. Heat then also shifts their frequencies, which is left out, and can change the value by a third or more.", "A separate calculation of its harmonic spectrum, by frozen waves, found no imaginary mode at its own wavevectors."]}, "run_times": {"this_property": ["Drawing of randomly displaced supercells: 1 s on 4 vCPUs (Intel Xeon).", "r²SCAN single point, 80 runs: from 16 s (20 atoms, 60 k-points) to 2.3 min (32 atoms, 80 k-points) on 16 vCPUs, summing to 48 min.", "r²SCAN single point, 8 runs (16 atoms, 48 k-points): 31 to 58 s each on 4 vCPUs, summing to 5.1 min.", "phono3py and FourPhonon, phonon Boltzmann transport with three-phonon scattering and randomly sampled four-phonon processes, after a fit of force constants to given forces (4 atoms, 3,757 three-phonon q-points): 2.7 min on 16 vCPUs (AMD EPYC).", "Together these used 14 vCPU-hours."]}}